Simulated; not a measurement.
{"formula": "Cs4Rb3AgCl8", "space_group": "C2/m", "property": "orbital make-up of the electronic states", "method": {"name": "r²SCAN+rVV10, with Löwdin's projections of the states", "program": "our DFT code", "known_error": "In our tests on 61 crystals, our DFT code and VASP agreed within 0.05 eV on a centre and 1 point on a share nine times in ten, but another choice of orbitals often changes a share by 10 to 60% of itself, and typically moves a centre by 0.1 eV, or by 0.3 for an early metal's d and 0.7 for a metal's p."}, "notes": ["Our DFT code projects the states on free atoms' orbitals, made orthogonal by Löwdin's method, and our own script averages over energy, so counts and shares are approximate.", "A shell's centre is the mean energy of the middle 80% of its filled states, over all its element's atoms, and its marks are the means around their 10% and 90% points. Its count includes its share of the bonds, so a formally empty shell has one too.", "Energies are from the valence-band top, and states are counted down to −12 eV, or −17 for Cs 5p, Rb 4p and Cl 3p. A shell may have gaps between its marks, so its centre is a mean and needn't be a level. Weight in a distant band can pull a mark far out, and the centre too.", "The shares of the highest filled and the lowest empty state are means over any states that are degenerate with them. Those within 0.3 eV can differ, since a flatter band nearby can outweigh that state.", "The empty d shell of Cs isn't projected on, so the other atoms' shares take in part of that weight.", "These states are calculated without spin–orbit coupling, which would split Cs 5p and Rb 4p.", "The remaining notes are on the crystal's structure and ground state.", "r²SCAN+rVV10 puts Cu's and Ag's filled d levels too high, so such a compound's gap is typically 1 to 2 eV too narrow, and can close."], "caution": "Some of these results are doubtful; see the notes after them.", "structure": {"cell": {"a": 16.31, "b": 9.215, "c": 9.373, "beta": 125.67}, "sites": [["Cs", "2a", 0, 0, 0], ["Cs", "2b", 0, 0.5, 0], ["Cs", "4f", 0.25, 0.25, 0.5], ["Rb", "2c", 0, 0, 0.5], ["Rb", "4e", 0.25, 0.25, 0], ["Ag", "2d", 0, 0.5, 0.5], ["Cl", "4i", 0.259, 0, 0.2478], ["Cl", "4i", 0.244, 0, 0.756], ["Cl", "8j", 0.0052, 0.2762, 0.719]], "relaxed_in": "r²SCAN+rVV10", "starting_structure": "a calculated one from the Alexandria database"}, "values": {"filled_shells": {"Cs 5p": {"electrons_per_atom": 6.0, "centre_eV": -7.04, "lower_mark_eV": -7.7, "upper_mark_eV": -6.7}, "Rb 4p": {"electrons_per_atom": 6.0, "centre_eV": -9.18, "lower_mark_eV": -9.3, "upper_mark_eV": -9.1}, "Ag 4d": {"electrons_per_atom": 10.0, "centre_eV": -1.27, "lower_mark_eV": -2.3, "upper_mark_eV": -0.2}, "Cl 3p": {"electrons_per_atom": 5.8, "centre_eV": -1.5, "lower_mark_eV": -2.1, "upper_mark_eV": -1.0}}, "shares_within_0.3_eV_of_the_valence_band_top_percent": {"Ag 4d": 51, "Cl 3p": 46, "the rest": 3}, "shares_within_0.3_eV_of_the_conduction_band_bottom_percent": {"Cl 3p": 4, "the rest": 96}, "shares_of_the_highest_filled_state_percent": {"Ag 4d": 50, "Cl 3p": 49, "the rest": 2}, "shares_of_the_lowest_empty_state_percent": {"Cl 3p": 2, "the rest": 98}}, "ground_state": {"method": "r²SCAN+rVV10", "program": "our DFT code", "energy_above_hull_meV_per_atom": 72, "magnetic_order": "none"}, "notes_on_the_results": {"notes": ["The highest energy at which Cs 5p holds most of the states is −6.67 eV, and the next band begins 4.00 eV above that. The highest energy at which Rb 4p holds most of the states is −9.07 eV, and the next band begins 1.30 eV above that.", "The rest of the states lies in shells that aren't named, such as most elements' outer s, or in no orbital, as between the atoms. At the conduction-band bottom it is so large that the named shells are a poor description. Most metals' empty p shells aren't projected on, so their neighbours' counts and shares take in part of that weight."]}, "run_times": {"this_property": ["Our DFT code, r²SCAN+rVV10 single point with density of states (16 atoms, 4×4×4 k-mesh, 8×8×8 k-mesh for the density of states): 1.7 min on 16 vCPUs (Intel Xeon)."]}}